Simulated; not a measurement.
{"formula": "Sr3UN4", "space_group": "P2/c", "property": "spin–orbit splittings at the band edges", "method": {"name": "r²SCAN with spin–orbit coupling", "program": "dft", "known_error": "In our tests on 11 semiconductors with no atom heavier than tellurium, r²SCAN's split-off energies were typically 5% under the measured ones (in Carrier and Wei, arXiv:cond-mat/0403409), while its gaps are usually too narrow, and its spin splittings have had only one test against measurement (Sakano et al., arXiv:1205.3005)."}, "notes": ["The bands, and so the gap, were made self-consistent with spin–orbit coupling, with no atom moved.", "The crystal has an inversion, which with time reversal keeps every level twofold, so no band's spins are split.", "Coordinates of k are in the reciprocal axes of the conventional cell.", "The remaining notes are on the crystal's structure and ground state.", "In our tests against measurement, r²SCAN bound U₂N₃ too strongly, by 0.12 to 0.15 eV per atom, though it had UN's formation energy right.", "The gap in r²SCAN is typically 20 to 30% too narrow, by our tests.", "With spin–orbit coupling a gap in r²SCAN is usually too narrow, so it needn't be nearer the real one than the gap without."], "values": {"r²SCAN_gap_without_the_coupling_eV": 1.49, "r²SCAN_gap_with_the_coupling_eV": 1.24, "valence_top_at": "near k = (0.37, 0, −0.42)", "conduction_bottom_at": "zone-boundary point k = (0.5, 0.5, 0)", "valence_spin_splitting_meV": 0, "valence_spin_splitting_coefficient_α_eV_Å": 0, "conduction_spin_splitting_meV": 0, "conduction_spin_splitting_coefficient_α_eV_Å": 0}, "structure": {"cell": {"a": 6.409, "b": 7.285, "c": 6.302, "beta": 110.48}, "sites": [["Sr", "2e", 0, 0.1211, 0.25], ["Sr", "2e", 0, 0.6276, 0.25], ["Sr", "2f", 0.5, 0.3771, 0.25], ["U", "2f", 0.5, 0.8782, 0.25], ["N", "4g", 0.277, 0.3302, 0.5495], ["N", "4g", 0.3073, 0.0939, 0.0037]], "relaxed_in": "r²SCAN", "starting_structure": "a calculated one from the Alexandria database"}, "ground_state": {"method": "r²SCAN", "program": "dft", "energy_above_hull_meV_per_atom": 0, "magnetic_order": "none"}, "notes_on_the_results": {"notes": ["Without the coupling, neither edge is a threefold level that lies clear of the other bands, so no split-off energy is given."]}, "run_times": {"this_property": ["r²SCAN+SOC single point with band energies (16 atoms, 40 k-points, with a search for the band edges over many further k-points): 31 s on 16 vCPUs (Intel Xeon)."]}}